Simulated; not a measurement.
{"material": "amorphous SiO₂/largely crystalline HfO₂ with an oxide layer of 75% Pr and 25% Sr", "family": "dipole layers between amorphous silica and largely crystalline hafnia", "design": {"dopant": "Sr", "codopant": "Pr", "share": 75}, "added_cations_1e14_per_cm2": {"Pr": 5.44, "Sr": 1.81}, "method": "Learned potentials made this structure. NEP89 quenched the two films, and PET-MAD relaxed them, and then, with every mass set to 25 u, melted the middle of the stack at 5000 K, held it at 3200 K for 4.5 ps, cooled it to 1400 K in 9 ps and then to 100 K, and relaxed it. r²SCAN in our DFT code at 500 eV (PAW, Γ point, dipole correction) then relaxed it for up to 12 steps, towards 0.12 eV/Å. Atoms tagged 0 stayed where the potentials put them, and those tagged 2 moved as one body. The undoped stacks' and crystalline oxides' values were calculated beforehand in our DFT code, with the same PAW files. A threshold shift is the vacuum step of a blank, which is the same stack with a layer of HfO₂, less this stack's. The learned potential is poor for open 4f shells, so it melted La in place of Pr, and only the DFT relaxation tells the two apart. There Pr is trivalent, with its 4f electrons held in the core, so their levels are left out of the gap.", "check_against_measurements": "This method missed its check: for six elements, differences between mean shifts were 0.32 V off, where 0.25 was allowed and predicting no change gives 0.44. That supports a large change's direction, and not its size. The other quantities are unchecked. No measured shift was compared for Pr. Measured with Sr alone, in other stacks: the most negative of five caps of unknown dose (Kirsch et al., Applied Physics Letters, 2008), whose shifts were 0.25 to 0.6 V in size (Sivasubramani et al., VLSI Symposium 2007).", "limits": "There is no silicon channel, gate metal or fixed charge, and the layer was put at the interface by hand. The potentials have no explicit long-range electrostatics. PET-MAD's energies favour large dipoles more than r²SCAN's do, so it probably exaggerates differences between layers. The slab's free faces can set its gap. The melt's height is fixed by an assumed volume for each oxide, which the added thickness mostly repeats.", "note": "This is one small glass. Its step scatters from glass to glass by 0.6 to 1.2 V, depending on the layer, so only the mean of many is a prediction. A state's shares are as our DFT code divides it among the atoms, and another division would give other shares.", "caution": "Some of these results are doubtful; see the notes after them.", "zero_of_the_shifts": "The blank only adds HfO₂ to HfO₂, which should shift nothing, yet its vacuum step lies 0.26 ± 0.05 V from that of the stack with no layer, for an unknown cause. So the zero of these shifts is unsure by about that much, and those from the blank were mostly more negative than the measured ones.", "threshold_shift_of_all_cells_V": {"mean": -0.801, "standard_error": 0.067, "cells": 128, "mean_from_the_stack_with_no_layer": -0.536}, "r2SCAN": {"vacuum_step_hafnia_less_silica_eV": -0.615, "slab_gap_eV": 4.032, "highest_filled_state_shares": {"O": 0.95, "Si": 0.0, "Hf": 0.03, "Pr": 0.02, "Sr": 0.0}, "lowest_empty_state_shares": {"O": 0.58, "Si": 0.05, "Hf": 0.06, "Pr": 0.27, "Sr": 0.03}, "threshold_shift_V": -1.329, "largest_force_left_eV_per_angstrom": 0.197, "dopants": {"Pr": {"effective_coordination_number": 5.64, "oxygen_bond_angstrom": 2.44, "share_of_its_oxygens_on_Si": 0.42, "share_of_its_oxygens_on_Hf": 0.58}, "Sr": {"effective_coordination_number": 5.96, "oxygen_bond_angstrom": 2.607, "share_of_its_oxygens_on_Si": 0.36, "share_of_its_oxygens_on_Hf": 0.64}}, "Si_O_Si_bridges": 44, "oxygens_on_one_Si": 8, "O_O_bonds": 0}, "structure_from_the_learned_potentials": {"cell_angstrom": [10.5, 10.5, 30.0], "elements": "O O O O O Si Si O Si Si Si Si O O O O O O Si O O O Si O Si Si O Si Si O O O O O O Si O O O O Si O O O O Si Si Si O O O Si Si Si O O O O O O O Si O O O Si O O Si Si O O Hf Hf O Hf Hf O Hf O O O O O Hf O O O O Hf O O Hf Hf Hf Hf Hf O Hf O O Hf Hf O O O O O O O O Hf O O Hf O Hf O O O O O Hf O O Hf O O O O O Hf O O O O Hf O Hf O O O Hf O O O Pr Pr Pr O O O O O O Sr O O Pr Sr O Pr Pr", "tags": "1110001010101101001111000100110001011100111010110101001111011100011100002121211222111211111221211111222121112222222222212111111221222111211212221111111111111111111", "positions_angstrom": [[7.466, 0.799, 10.166], [1.335, 7.734, 10.033], [0.411, 8.711, 12.447], [3.056, 2.138, 5.582], [9.836, 2.84, 7.875], [6.588, 8.017, 8.832], [10.077, 7.258, 12.435], [6.633, 6.939, 7.628], [2.798, 8.248, 9.623], [5.746, 5.693, 7.14], [7.384, 4.849, 13.798], [9.728, 3.36, 6.321], [5.998, 3.973, 14.159], [4.243, 3.838, 12.077], [7.892, 8.933, 8.677], [4.071, 2.341, 14.275], [4.562, 0.267, 6.75], [6.863, 2.815, 7.815], [6.98, 7.265, 11.941], [1.687, 3.085, 12.026], [7.874, 5.712, 15.066], [6.582, 7.396, 10.349], [1.737, 2.535, 6.416], [1.404, 1.349, 7.492], [3.181, 6.99, 6.995], [1.075, 6.137, 10.228], [0.522, 5.616, 8.824], [4.098, 9.515, 7.616], [9.969, 10.05, 12.212], [4.049, 9.796, 13.245], [2.936, 9.624, 8.768], [5.341, 8.984, 8.505], [10.031, 4.957, 6.446], [0.322, 0.926, 12.368], [1.696, 6.51, 6.594], [1.39, 1.629, 11.38], [3.516, 8.576, 11.048], [2.439, 5.127, 13.536], [3.284, 7.019, 8.63], [5.412, 4.876, 8.501], [3.837, 10.065, 11.658], [0.673, 1.756, 9.941], [6.871, 5.755, 12.499], [1.871, 3.975, 7.185], [5.588, 2.65, 10.075], [6.883, 3.196, 6.22], [2.715, 4.376, 12.139], [5.06, 2.983, 13.22], [3.531, 8.483, 6.494], [6.167, 1.979, 12.435], [0.426, 2.668, 5.46], [5.453, 9.213, 14.024], [5.512, 3.273, 8.615], [0.095, 1.511, 8.448], [10.412, 6.11, 11.347], [8.535, 7.681, 12.218], [2.352, 5.331, 10.845], [2.68, 0.658, 11.368], [6.562, 4.777, 6.091], [5.153, 0.119, 10.926], [9.45, 9.821, 10.704], [8.497, 10.223, 9.474], [9.449, 0.382, 8.35], [4.343, 6.039, 6.415], [8.344, 2.953, 5.613], [6.142, 1.386, 10.898], [8.468, 3.715, 13.401], [6.088, 8.291, 12.801], [0.892, 5.282, 7.286], [4.426, 1.811, 6.373], [4.299, 2.592, 7.796], [5.72, 2.302, 5.525], [7.29, 1.718, 24.11], [0.253, 0.663, 20.379], [2.038, 0.574, 24.529], [0.437, 6.002, 20.462], [3.79, 1.724, 24.109], [5.334, 9.94, 20.895], [9.068, 8.649, 18.815], [2.034, 5.828, 24.537], [0.287, 2.978, 22.531], [9.038, 8.268, 24.478], [5.628, 4.831, 20.902], [9.135, 9.727, 20.894], [4.01, 1.431, 20.575], [5.542, 0.574, 24.532], [7.576, 2.878, 18.03], [8.948, 1.578, 20.096], [2.008, 9.791, 20.941], [7.32, 0.263, 20.297], [0.093, 7.218, 18.861], [0.285, 5.503, 22.722], [3.785, 6.978, 24.107], [1.707, 6.866, 17.405], [9.038, 9.635, 23.0], [6.1, 3.713, 19.058], [7.076, 6.521, 20.681], [6.006, 1.861, 20.149], [9.083, 1.54, 17.764], [1.962, 1.883, 20.482], [9.035, 5.826, 24.54], [0.287, 1.721, 24.11], [5.539, 9.639, 23.004], [2.664, 5.318, 18.491], [5.537, 5.83, 24.536], [0.097, 4.503, 19.159], [8.418, 7.729, 17.175], [9.289, 0.225, 16.181], [7.29, 0.253, 22.712], [5.537, 3.016, 24.484], [9.038, 3.012, 24.492], [2.037, 9.642, 23.001], [2.034, 8.269, 24.473], [0.286, 8.229, 22.52], [7.288, 6.975, 24.109], [0.286, 0.256, 22.714], [9.037, 4.385, 23.017], [7.297, 2.976, 22.531], [5.534, 8.27, 24.479], [9.007, 6.034, 21.012], [3.788, 8.23, 22.521], [9.352, 2.896, 16.152], [1.794, 3.338, 18.999], [1.95, 4.554, 20.942], [7.852, 10.406, 18.428], [3.55, 8.738, 20.099], [7.247, 5.465, 19.012], [7.292, 8.225, 22.522], [3.786, 5.502, 22.724], [3.002, 8.387, 18.185], [3.791, 0.256, 22.716], [5.537, 4.39, 23.014], [2.039, 3.015, 24.484], [0.458, 1.825, 18.481], [2.535, 2.569, 17.238], [3.958, 3.316, 19.608], [0.286, 6.977, 24.106], [7.37, 8.245, 19.776], [3.676, 5.509, 20.282], [9.036, 0.569, 24.53], [0.179, 9.95, 18.742], [7.289, 5.502, 22.723], [2.034, 4.388, 23.013], [3.789, 2.978, 22.527], [1.254, 8.47, 16.008], [10.458, 6.753, 13.892], [2.044, 0.092, 17.387], [8.91, 5.033, 17.312], [2.603, 7.543, 14.273], [4.919, 7.12, 19.903], [5.307, 4.581, 17.465], [6.457, 10.294, 14.599], [8.919, 10.16, 13.396], [2.332, 7.04, 20.556], [4.79, 8.244, 15.122], [5.512, 7.147, 17.29], [3.661, 0.227, 19.054], [0.461, 5.655, 16.431], [9.315, 8.536, 15.286], [0.097, 4.348, 14.368], [3.181, 6.366, 16.063], [3.714, 4.02, 15.984], [8.05, 1.533, 14.521]]}, "structure_after_r2SCAN": {"cell_angstrom": [10.5, 10.5, 30.0], "elements": "O O O O O Si Si O Si Si Si Si O O O O O O Si O O O Si O Si Si O Si Si O O O O O O Si O O O O Si O O O O Si Si Si O O O Si Si Si O O O O O O O Si O O O Si O O Si Si O O Hf Hf O Hf Hf O Hf O O O O O Hf O O O O Hf O O Hf Hf Hf Hf Hf O Hf O O Hf Hf O O O O O O O O Hf O O Hf O Hf O O O O O Hf O O Hf O O O O O Hf O O O O Hf O Hf O O O Hf O O O Pr Pr Pr O O O O O O Sr O O Pr Sr O Pr Pr", "tags": "1110001010101101001111000100110001011100111010110101001111011100011100002121211222111211111221211111222121112222222222212111111221222111211212221111111111111111111", "positions_angstrom": [[7.44, 0.797, 10.19], [1.248, 7.792, 9.978], [0.113, 8.539, 12.56], [3.056, 2.138, 5.582], [9.836, 2.84, 7.875], [6.588, 8.017, 8.832], [9.706, 7.145, 12.418], [6.633, 6.939, 7.628], [2.743, 8.242, 9.604], [5.746, 5.693, 7.14], [7.132, 4.583, 13.591], [9.728, 3.36, 6.321], [5.702, 3.884, 14.03], [3.926, 3.799, 12.03], [7.892, 8.933, 8.677], [3.728, 2.281, 14.226], [4.562, 0.267, 6.75], [6.863, 2.815, 7.815], [6.712, 7.03, 11.898], [1.423, 3.022, 11.999], [7.651, 5.491, 14.809], [6.515, 7.35, 10.311], [1.737, 2.535, 6.416], [1.404, 1.349, 7.492], [3.181, 6.99, 6.995], [0.851, 6.238, 10.243], [0.522, 5.616, 8.824], [4.098, 9.515, 7.616], [9.855, 9.977, 12.25], [4.043, 9.821, 13.179], [2.936, 9.624, 8.768], [5.341, 8.984, 8.505], [10.031, 4.957, 6.446], [0.407, 0.692, 12.391], [1.696, 6.51, 6.594], [1.342, 1.532, 11.388], [3.414, 8.562, 11.038], [2.101, 4.907, 13.683], [3.284, 7.019, 8.63], [5.412, 4.876, 8.501], [3.813, 10.046, 11.604], [0.625, 1.668, 9.953], [6.804, 5.449, 12.21], [1.871, 3.975, 7.185], [5.574, 2.647, 10.075], [6.883, 3.196, 6.22], [2.397, 4.32, 12.216], [4.72, 2.909, 13.168], [3.531, 8.483, 6.494], [5.822, 1.832, 12.432], [0.426, 2.668, 5.46], [5.092, 8.791, 13.973], [5.512, 3.273, 8.615], [0.095, 1.511, 8.448], [9.971, 6.285, 11.081], [8.154, 7.641, 12.419], [2.008, 5.452, 11.08], [2.737, 0.727, 11.321], [6.562, 4.777, 6.091], [5.127, 0.009, 10.789], [9.401, 9.761, 10.715], [8.485, 10.228, 9.481], [9.449, 0.382, 8.35], [4.343, 6.039, 6.415], [8.344, 2.953, 5.613], [6.048, 1.326, 10.868], [8.133, 3.349, 13.277], [5.584, 7.757, 12.77], [0.892, 5.282, 7.286], [4.426, 1.811, 6.373], [4.299, 2.592, 7.796], [5.72, 2.302, 5.525], [6.311, 1.373, 24.015], [-0.663, 0.332, 20.346], [1.058, 0.229, 24.434], [-0.532, 5.668, 20.373], [2.81, 1.38, 24.014], [4.377, 9.614, 20.8], [8.106, 8.33, 18.682], [1.055, 5.483, 24.442], [-0.693, 2.633, 22.436], [8.058, 7.923, 24.384], [4.685, 4.504, 20.803], [8.146, 9.396, 20.813], [3.066, 1.138, 20.485], [4.562, 0.229, 24.438], [6.713, 2.608, 17.946], [8.01, 1.241, 20.008], [1.025, 9.46, 20.855], [6.361, -0.064, 20.206], [-0.885, 6.87, 18.766], [-0.695, 5.158, 22.627], [2.805, 6.633, 24.012], [0.845, 6.587, 17.394], [8.058, 9.291, 22.905], [5.215, 3.404, 18.962], [6.127, 6.19, 20.6], [5.074, 1.542, 20.022], [8.188, 1.226, 17.766], [1.022, 1.585, 20.434], [8.055, 5.481, 24.445], [-0.693, 1.376, 24.015], [4.559, 9.294, 22.909], [1.748, 4.976, 18.408], [4.557, 5.485, 24.441], [-0.843, 4.164, 19.056], [7.519, 7.41, 17.018], [8.605, -0.084, 16.205], [6.31, -0.092, 22.617], [4.557, 2.671, 24.389], [8.058, 2.668, 24.397], [1.057, 9.297, 22.906], [1.054, 7.924, 24.378], [-0.693, 7.884, 22.425], [6.308, 6.63, 24.014], [-0.693, -0.089, 22.619], [8.057, 4.04, 22.922], [6.317, 2.631, 22.436], [4.554, 7.925, 24.384], [8.042, 5.672, 20.938], [2.808, 7.885, 22.426], [8.538, 2.604, 16.133], [0.873, 3.015, 18.893], [0.993, 4.239, 20.847], [6.902, 10.104, 18.326], [2.59, 8.436, 20.02], [6.341, 5.165, 18.92], [6.312, 7.88, 22.428], [2.807, 5.157, 22.629], [2.083, 8.137, 18.121], [2.811, -0.089, 22.622], [4.558, 4.045, 22.919], [1.059, 2.67, 24.389], [-0.435, 1.481, 18.45], [1.551, 2.297, 17.057], [3.021, 3.002, 19.494], [-0.694, 6.632, 24.011], [6.416, 7.89, 19.626], [2.729, 5.181, 20.201], [8.056, 0.224, 24.435], [-0.784, 9.616, 18.718], [6.31, 5.157, 22.628], [1.055, 4.044, 22.918], [2.809, 2.633, 22.432], [0.434, 8.208, 15.948], [10.127, 6.411, 13.748], [0.993, -0.224, 17.316], [8.071, 4.753, 17.238], [1.965, 7.305, 14.338], [3.962, 6.804, 19.837], [4.471, 4.278, 17.36], [6.352, 9.552, 14.586], [8.743, 10.224, 13.343], [1.363, 6.724, 20.41], [4.174, 7.978, 15.009], [4.698, 6.897, 17.313], [2.67, -0.046, 18.987], [-0.318, 5.337, 16.41], [8.506, 8.249, 15.139], [-0.408, 4.056, 14.45], [2.423, 6.137, 16.146], [2.87, 3.764, 15.934], [7.511, 1.27, 14.503]]}, "notes_on_the_results": {"known_limit": "Where our DFT code holds a lanthanide's 4f shell in the core, it uses pslibrary's PAW files with an added f projector. That projector was set by agreement with VASP, so a repeat in VASP isn't wholly independent. "}, "run_times": ["melt and quench of 2 cells with the learned potential PET-MAD, 64 runs (163 atoms): 2,326 to 5,967 s each on 4 vCPUs (AMD EPYC, Intel Xeon).", "r²SCAN relaxation in our DFT code, 128 runs (163 atoms): 181 to 1,067 s each on 16 vCPUs (AMD EPYC, Intel Xeon).", "HSE06 single point in our DFT code, 4 runs (163 atoms): 485 to 1,467 s each on 16 vCPUs (AMD EPYC, Intel Xeon)."]}